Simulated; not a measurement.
{"formula": "FeCo4Ga5", "space_group": "P4/mmm", "property": "magnetic ground state among collinear orders", "method": {"name": "r²SCAN", "program": "dft", "known_error": "On metals of V to Ni other than oxides and halides in our tests, it told rightly whether a magnet has a net moment or is an antiferromagnet in 82 of 96, made strong magnets' net moments 14% too large on average, and gave moments to 13 of 22 that have no magnetic order. Its competing phases and elements may have used one too. Put on one zero, their energies agreed within 0.13 meV per atom in nine of ten, but about one magnetic run in fifty ended in another state."}, "notes": ["The moments are spins alone, and a site's is that within a sphere whose radius is about 0.4 of its atom's shortest bond.", "A label such as Co1 counts that element's sites, in the structure's order.", "Moments that are too large can reverse the polarisation's sign, as they do in iron.", "r²SCAN puts the magnetic metals Cr, Fe and Co too low in energy beside many of their compounds, so one that has been made can seem unstable, most of all where that element is among its competing phases.", "In our tests r²SCAN made most magnetic metals' net moments too large, a few by over half. A weak moment can be several times too large, and even a large one may not be real."], "caution": "Some of these results are doubtful; see the notes after them.", "structure": {"cell": {"a": 2.808, "c": 15.094}, "sites": [["Fe", "1a", 0, 0, 0], ["Co", "2g", 0, 0, 0.2074], ["Co", "2g", 0, 0, 0.4025], ["Ga", "1d", 0.5, 0.5, 0.5], ["Ga", "2h", 0.5, 0.5, 0.1084], ["Ga", "2h", 0.5, 0.5, 0.3043]], "relaxed_in": "r²SCAN", "starting_structure": "a calculated one from the Alexandria database"}, "values": {"magnetic_order": "ferrimagnetic", "kind_of_order_is_decided_in_this_method": true, "net_moment_μB_per_formula_unit": 0.03, "magnetisation_T": 0.003, "site_moments_μB": {"Fe": [2.33, -2.41], "Co1": [0.92, -0.72], "Co2": [0.72, -0.84]}, "spin_polarisation_at_fermi_level_percent": -2, "list_of_orders": [{"order": "the ground state's order (spins opposed in all of the Fe–Fe pairs at 2.81 Å, none of the Co1–Fe pairs at 3.14 Å and none of the Co1–Co1 pairs at 8.73 Å)", "energy_meV_per_magnetic_atom": -25}, {"order": "spins opposed in none of the Fe–Fe pairs at 2.81 Å, all of the Co1–Fe pairs at 3.14 Å and all of the Co1–Co1 pairs at 8.73 Å (0.6 μB on Co)", "energy_meV_per_magnetic_atom": -16.6}, {"order": "spins opposed in half of the Fe–Fe pairs at 2.81 Å, none of the Co1–Fe pairs at 3.14 Å and none of the Co1–Co1 pairs at 8.73 Å (0.6 μB on Co)", "energy_meV_per_magnetic_atom": -13.3}, {"order": "parallel spins (0.6 μB on Co)", "energy_meV_per_magnetic_atom": 0}]}, "ground_state": {"method": "r²SCAN", "program": "dft", "energy_above_hull_meV_per_atom": 75}, "notes_on_the_results": {"notes": ["By their coarse meshes of k-points, the list's energies can be several meV off.", "The polarisation is averaged over about 0.1 eV, and is negative since it favours the minority spin.", "Spins are opposed in all of the Co1–Co1 pairs at 2.81 Å and in all of the Co2–Co2 pairs at 2.81 Å.", "This is the lowest state found from 14 collinear starts. The list's distances and energies, per Fe or Co atom, are from rougher runs with fewer k-points, on the structure relaxed from parallel spins. With the two compared states relaxed and with the full k-points, this state lies 15.2 meV per Fe or Co atom below the state whose large Fe spins are parallel. The list leaves out further states, from −13.3 up."]}}